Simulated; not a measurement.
{"formula": "MnIr2Te6", "space_group": "C2/m", "property": "orbital make-up of the electronic states", "method": {"name": "r²SCAN, with Löwdin's projections of the states", "program": "our DFT code", "known_error": "In our tests on 61 crystals, our DFT code and VASP agreed within 0.05 eV on a centre and 1 point on a share nine times in ten, but another choice of orbitals often changes a share by 10 to 60% of itself, and typically moves a centre by 0.1 eV, or by 0.3 for an early metal's d and 0.7 for a metal's p."}, "notes": ["Our DFT code projects the states on free atoms' orbitals, made orthogonal by Löwdin's method, and our own script averages over energy, so counts and shares are approximate.", "A shell's centre is the mean energy of the middle 80% of its filled states, over all its element's atoms, and its marks are the means around their 10% and 90% points. Its count includes its share of the bonds, so a formally empty shell has one too.", "Energies are from the Fermi level, and states are counted down to −12 eV, or −17 for Te 5s and Te 5p. A shell may have gaps between its marks, so its centre is a mean and needn't be a level. Weight in a distant band can pull a mark far out, and the centre too.", "Densities of states are of both spins, and are converged to about 5%, except beside narrow peaks and in dips. Those at the Fermi level are averaged over about 0.1 eV, so beside a steep edge they take in its tail.", "The rest of the states lies in shells that aren't named, such as most elements' outer s, or in no orbital, as between the atoms. Most metals' empty p shells aren't projected on, so their neighbours' counts and shares take in part of that weight.", "These states are calculated without spin–orbit coupling, which would split Ir 5d and Te 5p.", "The remaining notes are on the crystal's structure and ground state.", "r²SCAN can give a metal moments that are too large, or that the real one lacks, and can choose the wrong order."], "values": {"filled_shells": {"Mn 3d": {"electrons_per_atom": 5.5, "centre_eV": -3.36, "lower_mark_eV": -4.8, "upper_mark_eV": -1.3}, "Ir 5d": {"electrons_per_atom": 8.1, "centre_eV": -3.06, "lower_mark_eV": -5.3, "upper_mark_eV": -1.3}, "Te 5s": {"electrons_per_atom": 1.9, "centre_eV": -11.87, "lower_mark_eV": -13.1, "upper_mark_eV": -7.9}, "Te 5p": {"electrons_per_atom": 4.2, "centre_eV": -3.62, "lower_mark_eV": -6.0, "upper_mark_eV": -1.0}}, "states_at_the_fermi_level_per_eV_per_atom": 0.38, "mean_states_per_eV_per_atom_in_ranges_from_the_fermi_level": {"−1.5 to 0 eV": 0.56, "−0.3 to 0 eV": 0.35, "0 to 0.3 eV": 0.41, "0 to 1.5 eV": 0.44}, "shares_at_the_fermi_level_percent": {"Te 5p": 58, "Ir 5d": 21, "Mn 3d": 13, "Te 5s": 5, "the rest": 4}, "states_at_the_fermi_level_per_eV_per_atom_of_its_element": {"Mn 3d": 0.43, "Ir 5d": 0.35, "Te 5s": 0.026, "Te 5p": 0.33}}, "structure": {"cell": {"a": 20.125, "b": 4.025, "c": 5.591, "beta": 90.53}, "sites": [["Mn", "2a", 0, 0, 0], ["Ir", "4i", 0.3387, 0, 0.517], ["Te", "4i", 0.121, 0, 0.2091], ["Te", "4i", 0.2178, 0, 0.7271], ["Te", "4i", 0.4532, 0, 0.2894]], "relaxed_in": "r²SCAN", "starting_structure": "a calculated one from the Open Quantum Materials Database"}, "ground_state": {"method": "r²SCAN", "program": "our DFT code", "energy_above_hull_meV_per_atom": 60, "magnetic_order": "ferromagnetic"}, "notes_on_the_results": {"notes": ["Within 1.5 eV of the Fermi level the density of states, per eV and atom and averaged over about 0.1 eV, is highest (0.93) at the lower end of that range. Within 1.5 eV of the Fermi level it is lowest (0.32) at +0.60 eV."]}, "run_times": {"this_property": ["Our DFT code, r²SCAN single point with density of states (9 atoms, 567 k-points, 3,468-point k-mesh for the density of states, spin-polarised): 5.2 min on 16 vCPUs (AMD EPYC)."]}}